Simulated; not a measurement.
{"formula": "La3Ni", "space_group": "Pnma", "property": "orbital make-up of the electronic states", "method": {"name": "r²SCAN, with Löwdin's projections of the states", "program": "our DFT code", "known_error": "In our tests on 61 crystals, our DFT code and VASP agreed within 0.05 eV on a centre and 1 point on a share nine times in ten, but another choice of orbitals often changes a share by 10 to 60% of itself, and typically moves a centre by 0.1 eV, or by 0.3 for an early metal's d and 0.7 for a metal's p."}, "notes": ["Our DFT code projects the states on free atoms' orbitals, made orthogonal by Löwdin's method, and our own script averages over energy, so counts and shares are approximate.", "A shell's centre is the mean energy of the middle 80% of its filled states, over all its element's atoms, and its marks are the means around their 10% and 90% points. Its count includes its share of the bonds, so a formally empty shell has one too.", "Energies are from the Fermi level, and states are counted down to −12 eV, or −17 for La 5d. A shell may have gaps between its marks, so its centre is a mean and needn't be a level. Weight in a distant band can pull a mark far out, and the centre too.", "Densities of states are of both spins, and are converged to about 5%, except beside narrow peaks and in dips. Those at the Fermi level are averaged over about 0.1 eV, so beside a steep edge they take in its tail.", "The rest of the states lies in shells that aren't named, such as most elements' outer s, or in no orbital, as between the atoms. Most metals' empty p shells aren't projected on, so their neighbours' counts and shares take in part of that weight.", "The d shell of La is wide enough to take in part of the neighbours' states, so its weight in the filled states and at the Fermi level can be too high.", "The f shell of La is empty in the free atom, so its count is mixed in from other states, and its weight in the filled states and at the Fermi level depends much on the projection.", "The remaining notes are on the crystal's structure and ground state.", "A crystal with this formula and space group has been made, but this one began from another, predicted structure, and needn't have the same arrangement of atoms."], "caution": "The crystal's structure or ground state is in some doubt; see the notes after the results.", "values": {"filled_shells": {"La 5d": {"electrons_per_atom": 2.3, "centre_eV": -1.29, "lower_mark_eV": -2.7, "upper_mark_eV": -0.3}, "La 4f": {"electrons_per_atom": 0.1, "centre_eV": -1.15, "lower_mark_eV": -2.3, "upper_mark_eV": -0.2}, "Ni 3d": {"electrons_per_atom": 8.8, "centre_eV": -2.0, "lower_mark_eV": -2.3, "upper_mark_eV": -1.3}}, "states_at_the_fermi_level_per_eV_per_atom": 0.88, "mean_states_per_eV_per_atom_in_ranges_from_the_fermi_level": {"−1.5 to 0 eV": 1.13, "−0.3 to 0 eV": 0.99, "0 to 0.3 eV": 0.93, "0 to 1.5 eV": 1.27}, "shares_at_the_fermi_level_percent": {"La 5d": 71, "Ni 3d": 9, "La 4f": 8, "the rest": 13}, "states_at_the_fermi_level_per_eV_per_atom_of_its_element": {"La 5d": 0.83, "La 4f": 0.09, "Ni 3d": 0.3}}, "structure": {"cell": {"a": 9.531, "b": 7.541, "c": 6.583}, "sites": [["La", "4c", 0.0197, 0.25, 0.0509], ["La", "8d", 0.1729, 0.0252, 0.5931], ["Ni", "4c", 0.4092, 0.25, 0.8279]], "relaxed_in": "r²SCAN", "starting_structure": "a calculated one from the Open Quantum Materials Database"}, "ground_state": {"method": "r²SCAN", "program": "our DFT code", "energy_above_hull_meV_per_atom": 18, "magnetic_order": "none"}, "notes_on_the_results": {"notes": ["Within 1.5 eV of the Fermi level the density of states, per eV and atom and averaged over about 0.1 eV, is highest (2.12) at the upper end of that range. Within 1.5 eV of the Fermi level it is lowest (0.50) at the lower end of that range.", "The remaining notes are on the crystal's structure and ground state.", "The crystal's relaxation moved far from the starting structure.", "Started from a learned potential's guess instead, DFT relaxes the crystal into another form, with space group Pnma and 30.53 Å³ per atom, which is 18 meV per atom lower.", "The crystal lies 18 meV per atom above another structure of this formula, one from the Materials Project in space group Pnma too but with its atoms arranged differently."]}, "run_times": {"this_property": ["Our DFT code, r²SCAN single point with density of states (16 atoms, 120 k-points, 630-point k-mesh for the density of states): 74 s on 16 vCPUs (AMD EPYC)."]}}